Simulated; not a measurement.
{"material": "amorphous Ho₂Mg₂O₅ on monolayer MoSe₂", "family": "amorphous insulators on monolayer channels", "design": {"channel": "MoSe2", "host": "Mg", "guest": "Ho", "share": 0.5, "nitrogen": 0}, "what": "one periodic stack of amorphous Ho₂Mg₂O₅ and monolayer MoSe₂, with two interfaces", "formula": "Ho30Mg30Mo12H8O79Se24", "method": "A stack is periodic, with one perfect trigonal prismatic sheet of 12 formula units between the two faces of a film of the insulator. The film was melted and quenched alone by the learned potential PET-MAD, with every mass set to 25 u, and four hydrogens on each face, which extra anions balance (two H₂O in an oxide). Restraints kept it within 21 Å, the anions apart, and each hydrogen on an anion near its face. That potential, with D3's dispersion, laid the sheet on the film and set the stack's height. Then r²SCAN+rVV10 relaxed its atoms for up to about eight steps at Γ, and r²SCAN at one other k-point lined up the sheet and the film's middle by the potentials at their atoms. The insulator's edges are medians over 6 cells of the glass alone, which PET-MAD quenched and r²SCAN relaxed. They are from PBE0 with 1/ε∞ of exact exchange, in one snapshot of PET-MAD's zero-point and 300 K vibrations. The sheet is cut from the 2H crystal, as r²SCAN+rVV10 relaxes that. Its edges are the free sheet's in HSE06, each moved as spin–orbit coupling moves r²SCAN's. The code is our DFT code, but for the crystal, the spin–orbit shifts and the glass's ε∞, which are VASP's.", "check_against_measurements": {"summary": "This method failed its check, against 20 barriers for holes by photoemission on MoS₂ and WS₂ of one or more layers. A change of insulator was 1.31 eV off (root mean square), where 0.5 was allowed and predicting no change gives 1.28. The values were 1.0 eV off, and the worst, one each of TiO₂ and ZnO, 2.5 eV. Three changes of channel on silica were 0.95 eV off, against 0.57. Six conduction edges by internal photoemission were from 0.4 eV too low to 1.4 eV too high. These figures are from before hydrogen was tethered to the anions in the melt. The channel's gap, which the barrier for electrons subtracts, is unchecked, as are the density, the permittivity and the bonds.", "properties": {}}, "known_limit": "Where our DFT code holds a lanthanide's 4f shell in the core, it uses pslibrary's PAW files with an added f projector. That projector was set by agreement with VASP, so a repeat in VASP isn't wholly independent.", "caveats": ["The barriers rest on the dipoles of the film's faces, which the potential and the assumed amount of hydrogen set, and the standard errors leave that out. The potential feels no long-range field, and nothing keeps a film unpolarised. So a stack's barriers are for the film's middle, between faces whose own can differ by 2 eV. An insulator that is grown on a sheet may meet it quite differently, and its screening of the sheet's gap isn't included.", "A stack has a gap if r²SCAN gives it over 0.3 eV at its one k-point. The others are averaged in, and the mean is unsound if they are the majority.", "The learned potential treated Ho as Y. DFT has Ho with its 4f shell in the core, so the edges leave out any 4f levels.", "By our own rule, a cell is partly crystallised if its cations' strongest Bragg peak is over half a perfect crystal's. Glassy ones have 0.15 to 0.4 of it, and some lie between.", "The hybrid's gaps of these glasses can miss those of real films by about 2 eV either way. Silica's is 9.9 eV against a measured 8.9 (Afanas'ev and Stesmans, 2000).", "The quick quench leaves defects in some films, such as molecules of water, or silicon with under four anions."], "this_stack": {"electron_barrier_ev": 2.99, "hole_barrier_ev": 0.945, "r2scan_gap_at_one_k_point_ev": 0.995}, "mean_of_all_stacks": {"electron_barrier_ev": 3.032, "hole_barrier_ev": 0.902, "percent_with_a_gap": 100.0}, "partly_crystallised": false, "strongest_bragg_peak_of_the_cations": 0.266, "closest_pair_across_without_hydrogen": {"atoms": "Se–O", "angstrom": 2.65}, "hydrogens_on_no_anion": 0, "oxygens_with_two_or_more_hydrogens": 0, "quench_ps": 15.3, "structure_from_learned_potential": {"lattice_angstrom": [[11.46, 0.0, 0.0], [-5.73, 9.924, 0.0], [0.0, 0.0, 26.145]], "sites_fractional": [["Mo", 0.1797, 0.6674, 0.0693], ["Se", 0.8463, 0.3352, 0.0081], ["Se", 0.8466, 0.335, 0.1341], ["Mo", 0.3505, 0.0009, 0.0673], ["Se", 0.0119, 0.6655, 0.0057], ["Se", 0.0143, 0.6692, 0.1327], ["Mo", 0.1808, 0.1685, 0.0689], ["Se", 0.8446, 0.8344, 0.0064], ["Se", 0.8494, 0.8353, 0.1327], ["Mo", 0.3471, 0.5015, 0.0707], ["Se", 0.012, 0.168, 0.0069], ["Se", 0.0146, 0.168, 0.1332], ["Mo", 0.5131, 0.834, 0.0703], ["Se", 0.18, 0.4996, 0.0069], ["Se", 0.1799, 0.5021, 0.1335], ["Mo", 0.5143, 0.3349, 0.0701], ["Se", 0.1802, 0.0006, 0.005], ["Se", 0.1845, 0.9994, 0.1286], ["Mo", 0.6802, 0.6678, 0.0706], ["Se", 0.3491, 0.337, 0.007], ["Se", 0.3454, 0.3324, 0.1331], ["Mo", 0.8468, 0.0015, 0.0705], ["Se", 0.5139, 0.6676, 0.0072], ["Se", 0.5137, 0.6685, 0.134], ["Mo", 0.6795, 0.1684, 0.0705], ["Se", 0.3481, 0.8322, 0.0052], ["Se", 0.3456, 0.8345, 0.1319], ["Mo", 0.8463, 0.502, 0.0706], ["Se", 0.5166, 0.1705, 0.0054], ["Se", 0.5113, 0.1665, 0.1326], ["Mo", 0.0127, 0.8325, 0.0683], ["Se", 0.6806, 0.5023, 0.0069], ["Se", 0.6795, 0.501, 0.1341], ["Mo", 0.0134, 0.3349, 0.0707], ["Se", 0.6802, 0.0017, 0.0077], ["Se", 0.6796, 0.0018, 0.1336], ["Mg", 0.6127, 0.1447, 0.6712], ["O", 0.3649, 0.1124, 0.5441], ["O", 0.8934, 0.5008, 0.3016], ["Mg", 0.5067, 0.0861, 0.5692], ["O", 0.084, 0.3088, 0.6261], ["O", 0.2214, 0.2539, 0.5371], ["Mg", 0.7697, 0.9943, 0.6362], ["O", 0.3515, 0.4879, 0.3955], ["O", 0.1388, 0.7717, 0.2687], ["Ho", 0.2255, 0.5985, 0.4217], ["O", 0.6773, 0.2266, 0.5979], ["O", 0.0961, 0.6304, 0.4803], ["O", 0.2644, 0.054, 0.8109], ["O", 0.7153, 0.9554, 0.7818], ["Ho", 0.5419, 0.2219, 0.3726], ["O", 0.6407, 0.3328, 0.7004], ["O", 0.931, 0.6223, 0.5963], ["Mg", 0.0339, 0.5758, 0.5481], ["O", 0.0376, 0.6135, 0.748], ["Mg", 0.9368, 0.4282, 0.4644], ["Mg", 0.984, 0.1814, 0.4113], ["O", 0.5634, 0.268, 0.2801], ["Ho", 0.2676, 0.317, 0.6856], ["Ho", 0.675, 0.9889, 0.3827], ["Ho", 0.0132, 0.132, 0.2949], ["O", 0.8542, 0.0944, 0.5738], ["Ho", 0.7356, 0.4349, 0.6179], ["Ho", 0.7106, 0.4933, 0.2844], ["O", 0.3834, 0.4059, 0.6188], ["O", 0.0729, 0.1018, 0.4532], ["O", 0.7136, 0.1928, 0.3482], ["O", 0.9395, 0.8714, 0.7817], ["Ho", 0.4494, 0.5433, 0.8022], ["Mg", 0.9125, 0.3441, 0.3384], ["O", 0.8716, 0.2388, 0.442], ["Ho", 0.0851, 0.6391, 0.6604], ["Mg", 0.1746, 0.9601, 0.3777], ["O", 0.0856, 0.3041, 0.3559], ["Mg", 0.6131, 0.4985, 0.7199], ["O", 0.9287, 0.3762, 0.5414], ["O", 0.301, 0.7508, 0.6981], ["O", 0.4255, 0.373, 0.7511], ["O", 0.2205, 0.4355, 0.8269], ["O", 0.0046, 0.1416, 0.8291], ["O", 0.5134, 0.5488, 0.3007], ["Ho", 0.6804, 0.1332, 0.2689], ["O", 0.2083, 0.453, 0.4826], ["O", 0.2798, 0.1166, 0.6925], ["Ho", 0.3562, 0.8695, 0.324], ["Mg", 0.7574, 0.6173, 0.5082], ["O", 0.7921, 0.148, 0.6747], ["O", 0.6706, 0.4583, 0.3644], ["Mg", 0.0805, 0.0072, 0.6764], ["O", 0.509, 0.922, 0.5411], ["Ho", 0.8383, 0.4232, 0.7423], ["O", 0.4196, 0.7289, 0.8008], ["Ho", 0.2118, 0.5984, 0.7703], ["Ho", 0.4112, 0.1724, 0.758], ["O", 0.1791, 0.7851, 0.3771], ["Ho", 0.8181, 0.1406, 0.8314], ["Mg", 0.0958, 0.2888, 0.7787], ["O", 0.4894, 0.0398, 0.7337], ["O", 0.2362, 0.2705, 0.276], ["O", 0.8068, 0.9639, 0.2505], ["Mg", 0.6005, 0.8262, 0.8391], ["O", 0.2618, 0.6359, 0.3251], ["Mg", 0.8765, 0.2719, 0.6071], ["O", 0.9164, 0.7519, 0.4031], ["O", 0.7144, 0.7303, 0.5617], ["Mg", 0.0771, 0.6291, 0.3278], ["O", 0.0546, 0.1537, 0.7192], ["O", 0.9604, 0.8184, 0.5106], ["Ho", 0.3329, 0.1524, 0.2664], ["Mg", 0.8733, 0.838, 0.3453], ["Ho", 0.9027, 0.7988, 0.5994], ["O", 0.7209, 0.9562, 0.4657], ["O", 0.8833, 0.0192, 0.3708], ["O", 0.9387, 0.7892, 0.8767], ["Ho", 0.2319, 0.4582, 0.5657], ["O", 0.7839, 0.581, 0.7653], ["Ho", 0.4089, 0.9534, 0.4675], ["Ho", 0.1602, 0.0289, 0.5184], ["Mg", 0.0675, 0.7621, 0.4467], ["O", 0.9173, 0.298, 0.772], ["O", 0.6217, 0.6707, 0.8472], ["Mg", 0.3942, 0.2847, 0.5686], ["O", 0.915, 0.4264, 0.6649], ["Ho", 0.2852, 0.455, 0.3167], ["O", 0.1791, 0.4316, 0.7233], ["O", 0.8932, 0.2317, 0.2744], ["O", 0.685, 0.5868, 0.6512], ["Mg", 0.3027, 0.9459, 0.6855], ["Ho", 0.5663, 0.5634, 0.3915], ["Mg", 0.0128, 0.8432, 0.2636], ["O", 0.4844, 0.9995, 0.3906], ["Mg", 0.0447, 0.1602, 0.5804], ["O", 0.1783, 0.1795, 0.903], ["Ho", 0.5597, 0.768, 0.504], ["O", 0.56, 0.6467, 0.7349], ["O", 0.5917, 0.8435, 0.657], ["O", 0.5861, 0.1602, 0.4836], ["O", 0.8593, 0.8992, 0.6729], ["O", 0.3401, 0.0856, 0.3409], ["O", 0.6493, 0.9853, 0.8801], ["Ho", 0.0826, 0.0003, 0.8453], ["Ho", 0.7623, 0.1455, 0.5086], ["O", 0.5946, 0.4309, 0.5525], ["O", 0.2171, 0.9508, 0.4531], ["O", 0.0577, 0.9597, 0.3237], ["O", 0.7905, 0.4857, 0.4688], ["Mg", 0.8841, 0.9855, 0.7448], ["O", 0.9408, 0.2879, 0.894], ["Mg", 0.9705, 0.7443, 0.7437], ["O", 0.0939, 0.0214, 0.2303], ["Mg", 0.1159, 0.2998, 0.8805], ["Ho", 0.5195, 0.8643, 0.7338], ["Mg", 0.9817, 0.2804, 0.694], ["O", 0.4648, 0.3295, 0.4376], ["Mg", 0.8473, 0.5477, 0.3963], ["O", 0.0849, 0.8307, 0.6806], ["Ho", 0.4104, 0.7933, 0.6106], ["Ho", 0.6344, 0.7651, 0.2829], ["O", 0.574, 0.9197, 0.3035], ["O", 0.4366, 0.6356, 0.5677], ["O", 0.4391, 0.9913, 0.6339], ["O", 0.4153, 0.7653, 0.4486], ["O", 0.0696, 0.0104, 0.5987], ["Ho", 0.8643, 0.884, 0.4502], ["O", 0.4116, 0.0001, 0.2476], ["O", 0.9949, 0.5002, 0.3911], ["O", 0.6644, 0.6769, 0.4614], ["O", 0.8152, 0.7256, 0.2797], ["Mg", 0.6768, 0.7408, 0.6798], ["O", 0.6774, 0.7805, 0.3626], ["Mg", 0.6032, 0.3388, 0.4872], ["Mg", 0.796, 0.7095, 0.8217], ["O", 0.1926, 0.6278, 0.5939], ["Mg", 0.5564, 0.5655, 0.5923], ["Ho", 0.266, 0.3148, 0.4508], ["H", 0.0881, 0.047, 0.196], ["H", 0.8439, 0.9511, 0.2194], ["H", 0.1486, 0.7311, 0.2381], ["H", 0.3806, 0.9411, 0.2184], ["H", 0.2512, 0.1989, 0.9261], ["H", 0.9173, 0.3245, 0.9227], ["H", 0.632, 0.9882, 0.9159], ["H", 0.925, 0.7549, 0.911]]}, "structure_after_r2scan": {"lattice_angstrom": [[11.46, 0.0, 0.0], [-5.73, 9.924, 0.0], [0.0, 0.0, 26.145]], "sites_fractional": [["Mo", 0.2369, 0.6697, 0.0782], ["Se", 0.9043, 0.3392, 0.0164], ["Se", 0.9022, 0.3371, 0.1438], ["Mo", 0.4059, 0.0037, 0.0758], ["Se", 0.0689, 0.6684, 0.0148], ["Se", 0.0717, 0.672, 0.1418], ["Mo", 0.2358, 0.1696, 0.0782], ["Se", 0.902, 0.8366, 0.0152], ["Se", 0.9063, 0.8366, 0.1411], ["Mo", 0.403, 0.5032, 0.0798], ["Se", 0.068, 0.1711, 0.0157], ["Se", 0.0692, 0.1699, 0.1425], ["Mo", 0.5702, 0.8368, 0.0784], ["Se", 0.2362, 0.5015, 0.0157], ["Se", 0.2365, 0.5047, 0.1433], ["Mo", 0.5697, 0.3367, 0.0792], ["Se", 0.237, 0.0048, 0.0132], ["Se", 0.2418, 0.0031, 0.1391], ["Mo", 0.7359, 0.6697, 0.0793], ["Se", 0.4033, 0.3376, 0.0157], ["Se", 0.4016, 0.3344, 0.1431], ["Mo", 0.9026, 0.0039, 0.0789], ["Se", 0.5694, 0.6688, 0.0156], ["Se", 0.5703, 0.6716, 0.1433], ["Mo", 0.7373, 0.1715, 0.0786], ["Se", 0.4038, 0.8342, 0.0137], ["Se", 0.4034, 0.8381, 0.1412], ["Mo", 0.9027, 0.504, 0.0797], ["Se", 0.5732, 0.1738, 0.0141], ["Se", 0.5686, 0.1678, 0.1418], ["Mo", 0.0719, 0.8376, 0.0773], ["Se", 0.7363, 0.5037, 0.0159], ["Se", 0.7353, 0.5029, 0.1436], ["Mo", 0.0692, 0.3373, 0.0799], ["Se", 0.7368, 0.0044, 0.0151], ["Se", 0.7356, 0.0046, 0.1424], ["Mg", 0.6002, 0.156, 0.6664], ["O", 0.377, 0.1536, 0.5394], ["O", 0.8879, 0.4722, 0.2978], ["Mg", 0.4849, 0.0846, 0.5644], ["O", 0.072, 0.3098, 0.6228], ["O", 0.209, 0.2659, 0.5353], ["Mg", 0.7643, 0.0087, 0.6328], ["O", 0.3204, 0.4621, 0.3894], ["O", 0.114, 0.75, 0.271], ["Ho", 0.2074, 0.5869, 0.4183], ["O", 0.6724, 0.2404, 0.5788], ["O", 0.1354, 0.6756, 0.4783], ["O", 0.2529, 0.0658, 0.8061], ["O", 0.7056, 0.9691, 0.7782], ["Ho", 0.5307, 0.21, 0.387], ["O", 0.6338, 0.3471, 0.6903], ["O", 0.927, 0.6307, 0.594], ["Mg", 0.0492, 0.6157, 0.5434], ["O", 0.0258, 0.6208, 0.7439], ["Mg", 0.9122, 0.4097, 0.4706], ["Mg", 0.9496, 0.1592, 0.4145], ["O", 0.5582, 0.263, 0.2667], ["Ho", 0.2494, 0.3275, 0.6825], ["Ho", 0.6294, 0.9339, 0.3801], ["Ho", 0.9797, 0.1134, 0.2999], ["O", 0.838, 0.1008, 0.5676], ["Ho", 0.7301, 0.4464, 0.613], ["Ho", 0.71, 0.4724, 0.286], ["O", 0.3718, 0.4272, 0.6197], ["O", 0.0466, 0.0932, 0.4589], ["O", 0.6916, 0.1779, 0.3522], ["O", 0.9281, 0.8798, 0.7767], ["Ho", 0.4392, 0.5544, 0.7962], ["Mg", 0.8883, 0.3222, 0.3374], ["O", 0.8571, 0.2273, 0.4532], ["Ho", 0.0758, 0.6473, 0.6571], ["Mg", 0.1807, 0.9792, 0.3745], ["O", 0.0463, 0.2848, 0.3561], ["Mg", 0.6019, 0.5087, 0.7129], ["O", 0.984, 0.421, 0.5419], ["O", 0.293, 0.7638, 0.6971], ["O", 0.4146, 0.3834, 0.746], ["O", 0.2124, 0.4452, 0.8225], ["O", 0.994, 0.1492, 0.8244], ["O", 0.4795, 0.5246, 0.2968], ["Ho", 0.6361, 0.1137, 0.276], ["O", 0.2402, 0.4827, 0.4813], ["O", 0.267, 0.1276, 0.6875], ["Ho", 0.3293, 0.8294, 0.3199], ["Mg", 0.699, 0.5789, 0.5048], ["O", 0.7773, 0.1632, 0.6669], ["O", 0.6582, 0.4408, 0.3651], ["Mg", 0.0683, 0.0164, 0.6708], ["O", 0.4817, 0.9178, 0.5314], ["Ho", 0.8271, 0.432, 0.7369], ["O", 0.4125, 0.7407, 0.7957], ["Ho", 0.2043, 0.6141, 0.7654], ["Ho", 0.3955, 0.1832, 0.7524], ["O", 0.1669, 0.7891, 0.3748], ["Ho", 0.8102, 0.1496, 0.8292], ["Mg", 0.0805, 0.3025, 0.7744], ["O", 0.4787, 0.0548, 0.729], ["O", 0.1913, 0.2477, 0.2707], ["O", 0.823, 0.926, 0.2524], ["Mg", 0.5919, 0.8355, 0.8346], ["O", 0.2222, 0.6053, 0.3266], ["Mg", 0.8734, 0.2861, 0.5962], ["O", 0.8899, 0.739, 0.4118], ["O", 0.7171, 0.7407, 0.5471], ["Mg", 0.0476, 0.6148, 0.3322], ["O", 0.0411, 0.1669, 0.7164], ["O", 0.9823, 0.8336, 0.5128], ["Ho", 0.3313, 0.1672, 0.2708], ["Mg", 0.8521, 0.8233, 0.3518], ["Ho", 0.8962, 0.8033, 0.5934], ["O", 0.6894, 0.9295, 0.4637], ["O", 0.8476, 0.9986, 0.3729], ["O", 0.9312, 0.7961, 0.8703], ["Ho", 0.2106, 0.4693, 0.5634], ["O", 0.7723, 0.5874, 0.7598], ["Ho", 0.375, 0.923, 0.4553], ["Ho", 0.1613, 0.0427, 0.5167], ["Mg", 0.0638, 0.7758, 0.4443], ["O", 0.8991, 0.3051, 0.7699], ["O", 0.6097, 0.6771, 0.8427], ["Mg", 0.3789, 0.3063, 0.5704], ["O", 0.9055, 0.4368, 0.661], ["Ho", 0.2535, 0.433, 0.313], ["O", 0.1651, 0.4462, 0.7192], ["O", 0.846, 0.188, 0.2724], ["O", 0.6875, 0.6096, 0.6451], ["Mg", 0.2913, 0.9543, 0.6808], ["Ho", 0.5346, 0.5333, 0.3863], ["Mg", 0.9999, 0.8381, 0.2685], ["O", 0.4493, 0.983, 0.3774], ["Mg", 0.0309, 0.1669, 0.5729], ["O", 0.1667, 0.1793, 0.9007], ["Ho", 0.5213, 0.7381, 0.4928], ["O", 0.5545, 0.6577, 0.7309], ["O", 0.5856, 0.8566, 0.6544], ["O", 0.5506, 0.1388, 0.466], ["O", 0.8539, 0.9146, 0.6688], ["O", 0.3361, 0.1469, 0.3493], ["O", 0.6497, 0.9909, 0.8795], ["Ho", 0.0694, 0.0068, 0.8388], ["Ho", 0.7114, 0.1033, 0.5048], ["O", 0.5761, 0.4396, 0.5548], ["O", 0.215, 0.9693, 0.4489], ["O", 0.0366, 0.9527, 0.3281], ["O", 0.7631, 0.4603, 0.4771], ["Mg", 0.8759, 0.9988, 0.7415], ["O", 0.9382, 0.2887, 0.8938], ["Mg", 0.9592, 0.7524, 0.7382], ["O", 0.1272, 0.9992, 0.2276], ["Mg", 0.1121, 0.3045, 0.8753], ["Ho", 0.5087, 0.8791, 0.7296], ["Mg", 0.9662, 0.2903, 0.6876], ["O", 0.4528, 0.3389, 0.4428], ["Mg", 0.8202, 0.537, 0.4077], ["O", 0.0755, 0.8392, 0.6758], ["Ho", 0.4076, 0.8028, 0.6057], ["Ho", 0.6224, 0.737, 0.2801], ["O", 0.5503, 0.8869, 0.2973], ["O", 0.4299, 0.6474, 0.5651], ["O", 0.4322, 0.0013, 0.6295], ["O", 0.4173, 0.763, 0.4266], ["O", 0.0588, 0.0191, 0.5939], ["Ho", 0.8463, 0.8673, 0.4631], ["O", 0.3759, 0.9893, 0.2585], ["O", 0.9729, 0.4979, 0.3986], ["O", 0.627, 0.6503, 0.4551], ["O", 0.8027, 0.697, 0.2859], ["Mg", 0.675, 0.7576, 0.6782], ["O", 0.6482, 0.7515, 0.3585], ["Mg", 0.5579, 0.3035, 0.4974], ["Mg", 0.7831, 0.7154, 0.8162], ["O", 0.1957, 0.6528, 0.5934], ["Mg", 0.5484, 0.5821, 0.5915], ["Ho", 0.2518, 0.3125, 0.4504], ["H", 0.0984, 0.0578, 0.2137], ["H", 0.843, 0.9174, 0.2173], ["H", 0.0928, 0.6878, 0.243], ["H", 0.3202, 0.9351, 0.2305], ["H", 0.2516, 0.1997, 0.9152], ["H", 0.9204, 0.3343, 0.9207], ["H", 0.6367, 0.9913, 0.9157], ["H", 0.9196, 0.7631, 0.9047]]}, "definitions": "The barrier for holes is the channel's valence edge less the insulator's, and that for electrons is the insulator's conduction edge less the channel's. By our own rule, the glass's valence edge passes over one filled level for every 20 anions, which in oxides usually puts it 0.2 to 0.7 eV under the highest, and with nitrogen can put it further. Its conduction edge passes over up to as many empty levels that are spread over fewer than ten atoms.", "run_times": ["r²SCAN and HSE06 on the channel in our DFT code, 2 runs (3 to 12 atoms): 10 to 58 s each on 16 vCPUs (AMD EPYC).", "melt, quench and vibrations of the glass with PET-MAD, 6 runs (108 atoms): 974 to 2,386 s each on 4 vCPUs (AMD EPYC, Intel Xeon).", "r²SCAN relaxation of the glass in our DFT code, 6 runs (108 atoms): 104 to 237 s each on 16 vCPUs (AMD EPYC).", "levels of the glass in our DFT code, once with HSE06 and twice with dielectric-dependent PBE0, 6 runs (108 atoms): 249 to 486 s each on 16 vCPUs (AMD EPYC, Intel Xeon).", "melt and quench of the film with PET-MAD, 16 runs (147 atoms): 894 to 2,949 s each on 4 vCPUs (AMD EPYC, Intel Xeon).", "relaxation of the sheet on the film with PET-MAD and D3, 16 runs (183 atoms): 288 to 731 s each on 4 vCPUs (AMD EPYC, Intel Xeon).", "r²SCAN+rVV10 relaxation of the stack in our DFT code, 16 runs (183 atoms): 102 to 398 s each on 16 vCPUs (AMD EPYC, Intel Xeon)."]}